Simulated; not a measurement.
{"formula": "InGa6Al", "space_group": "Amm2", "property": "Bader charges", "method": {"name": "r²SCAN, with Bader's analysis of the density", "program": "our DFT code", "known_error": "In our tests on over 100 crystals, our DFT code's and VASP's mean charges of an element differed by 0.01 e in the median, and by about 0.3 e at most, in perchlorates, where our DFT code's match a calculation with all the electrons."}, "notes": ["Sites are numbered by element in the order of the structure's list, and are given only where an element's atoms differ by 0.05 e or more.", "A Bader charge is not an oxidation state: in a salt it's usually smaller, and in an alloy it also counts how the atoms share the space.", "Our own script averages the atoms' charges, and gives any maximum of the density on a bond between two like atoms of a non-metal or metalloid to those atoms.", "Electrons between the atoms, as in an electride, count as an atom's unless the density has a maximum there."], "caution": "The crystal's structure or ground state is in some doubt; see the notes after the results.", "structure": {"cell": {"a": 3.71, "b": 9.54, "c": 8.597}, "sites": [["In", "2a", 0, 0, 0], ["Ga", "2a", 0, 0, 0.486], ["Ga", "2b", 0.5, 0, 0.2611], ["Ga", "4d", 0, 0.2305, 0.6632], ["Ga", "4e", 0.5, 0.251, 0.4057], ["Al", "2b", 0.5, 0, 0.7276]], "relaxed_in": "r²SCAN", "starting_structure": "a calculated one from the Alexandria database"}, "values": {"mean_charges_e": {"In": 0.09, "Ga": -0.12, "Al": 0.6}, "charges_of_unlike_sites_e": {"Ga1": -0.21, "Ga2": -0.04, "Ga3": -0.11, "Ga4": -0.11}, "mean_basin_volumes_Å3": {"In": 22.2, "Ga": 19.1, "Al": 15.2}}, "ground_state": {"method": "r²SCAN", "program": "our DFT code", "energy_above_hull_meV_per_atom": 139, "magnetic_order": "none"}, "notes_on_the_results": {"notes": ["The remaining notes are on the crystal's structure and ground state.", "The crystal's relaxation moved far from the starting structure."]}, "run_times": {"this_property": ["Our DFT code, r²SCAN single point with Bader charges (8 atoms, 576 k-points): 45 s on 4 vCPUs (AMD EPYC)."]}}